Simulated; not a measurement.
{"formula": "Sr2GaMoO6", "space_group": "P2_1/c", "property": "orbital make-up of the electronic states", "method": {"name": "r²SCAN+U (U = 2.7 eV on Mo), with Löwdin's projections of the states", "program": "our DFT code", "known_error": "In our tests on eleven compounds of Cr to Ni, VASP's U, which acts on other orbitals than our DFT code's, gave the d states 1 to 9 points more of the valence edge, in one made the lowest empty state another band's, and moved the d states' centre up by up to 0.4 eV and the anion's p down by up to 0.6 in the five where those were compared, while another choice of orbitals often changes a share by 10 to 60% of itself."}, "notes": ["Our DFT code projects the states on free atoms' orbitals, made orthogonal by Löwdin's method, and our own script averages over energy, so counts and shares are approximate.", "A shell's centre is the mean energy of the middle 80% of its filled states, over all its element's atoms, and its marks are the means around their 10% and 90% points. Its count includes its share of the bonds, so a formally empty shell has one too.", "What a shell has below the lowest energy that is counted, as in the 2s bands of N, O and F, is left out, so its count can be short.", "Energies are from the valence-band top, and states are counted down to −12 eV, or −17 for Ga 4s. A shell may have gaps between its marks, so its centre is a mean and needn't be a level. Weight in a distant band can pull a mark far out, and the centre too.", "The U lowers the filled states of the shell that it acts on and raises the empty ones, so these figures depend on its size.", "The shares of the highest filled and the lowest empty state are means over any states that are degenerate with them. Those within 0.3 eV can differ, since a flatter band nearby can outweigh that state.", "The rest of the states lies in shells that aren't named, such as most elements' outer s, or in no orbital, as between the atoms. Most metals' empty p shells aren't projected on, so their neighbours' counts and shares take in part of that weight.", "The empty d shell of Sr is projected on for the shares, and not for the counts.", "The d shell of Sr is wide enough to take in part of the neighbours' states, so its weight in the filled states can be too high.", "The remaining notes are on the crystal's structure and ground state.", "The crystal's structure is within 0.1 Å of space group C2/m.", "The gap in r²SCAN+U may be too narrow, but a U on Mo or W can also open a gap in a crystal that is really a metal.", "r²SCAN+U can choose the wrong magnetic order, or give one to a crystal that really has none.", "A U can give moments to a compound with one d electron that really has none, as it does the metal SrVO₃, and VO₂, whose ions really pair."], "caution": "The crystal's structure or ground state is in some doubt; see the notes after the results.", "structure": {"cell": {"a": 5.56, "b": 5.528, "c": 9.641, "beta": 125.19}, "sites": [["Sr", "4e", 0.249, 0.0004, 0.7496], ["Ga", "2a", 0, 0, 0], ["Mo", "2d", 0.5, 0, 0.5], ["O", "4e", 0.2235, 0.253, 0.4773], ["O", "4e", 0.2398, 0.7567, 0.4812], ["O", "4e", 0.2883, -0.0014, 0.2477]], "relaxed_in": "r²SCAN+U (U = 2.7 eV on Mo)", "starting_structure": "a calculated one from the Alexandria database"}, "values": {"filled_shells": {"Ga 4s": {"electrons_per_atom": 0.5, "centre_eV": -7.88, "lower_mark_eV": -8.4, "upper_mark_eV": -6.0}, "Ga 4p": {"electrons_per_atom": 0.7, "centre_eV": -5.57, "lower_mark_eV": -6.7, "upper_mark_eV": -3.2}, "Mo 4d": {"electrons_per_atom": 3.5, "centre_eV": -5.11, "lower_mark_eV": -6.8, "upper_mark_eV": -1.0}, "O 2p": {"electrons_per_atom": 5.1, "centre_eV": -3.71, "lower_mark_eV": -6.3, "upper_mark_eV": -2.1}}, "shares_within_0.3_eV_of_the_valence_band_top_percent": {"Mo 4d": 46, "O 2p": 46, "Sr 4d": 4, "Ga 4p": 1, "the rest": 3}, "shares_within_0.3_eV_of_the_conduction_band_bottom_percent": {"Mo 4d": 66, "O 2p": 24, "Sr 4d": 5, "Ga 4p": 1, "the rest": 4}, "shares_of_the_highest_filled_state_percent": {"O 2p": 53, "Mo 4d": 43, "Sr 4d": 1, "Ga 4p": 1, "the rest": 3}, "shares_of_the_lowest_empty_state_percent": {"Mo 4d": 72, "O 2p": 17, "Sr 4d": 7, "the rest": 4}, "other_spins_edge_below_the_valence_band_top_eV": 1.58, "other_spins_edge_above_the_conduction_band_bottom_eV": 0.6, "top_and_bottom_have_opposite_spins": false}, "ground_state": {"method": "r²SCAN+U", "program": "our DFT code", "energy_above_hull_meV_per_atom": 15, "magnetic_order": "ferromagnetic"}, "notes_on_the_results": {"notes": ["The remaining notes are on the crystal's structure and ground state.", "The electrons with a U may settle in several states, and this is the lowest that a search found in this cell."]}, "run_times": {"this_property": ["Our DFT code, r²SCAN+U single point with density of states, 2 runs (20 atoms, 100 k-points, 700-point k-mesh for the density of states, spin-polarised): 86 s to 1.9 min each on 16 vCPUs (AMD EPYC).", "Of these, the runs added for the analysis of the shells (methods run: r²SCAN+U) used 23 vCPU-minutes.", "Of these, the runs added for the analysis of the band edges (methods run: r²SCAN+U) used 30 vCPU-minutes.", "A calculation may also rest on runs that weren't added for it."]}}